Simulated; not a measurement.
{"material": "amorphous Si₅₆Zr₂₄Al₂₀ oxynitride with 10% N", "nominal_atomic_percent": {"Al": 7.12, "N": 6.44, "O": 57.97, "Si": 19.93, "Zr": 8.54}, "how_its_cells_were_made": "The learned potential PET-MAD-S 1.6 cooled 6 melts of about 101 atoms (starting temperature 3600 to 4200 K) at 80 to 91 K/ps, with its pressure corrected to DFT's, to 45% of their starting temperature, and then to 300 K in a few ps. VASP, in r²SCAN+rVV10 without spin, then relaxed each glass's atoms and volume at 0 K. Springs kept the hot anions from pairing. So fast a quench leaves more disorder than a real glass has, and the composition may really crystallise or unmix.", "cell": "Number 3 of 6. One cell's values scatter about the glass's.", "atoms_in_the_cell": {"Al": 7, "N": 7, "O": 60, "Si": 21, "Zr": 9}, "structure": {"method": "A learned potential's quench, last relaxed in r²SCAN+rVV10 by our DFT code.", "cubic_cell_side_angstrom": 11.115, "positions_angstrom": {"Al": [[3.7, 1.8, 0.4], [3.39, 8.17, 3.74], [9.85, 2.05, 6.81], [4.15, 10.17, 0.22], [5.36, 1.26, 3.03], [4.48, 4.18, 2.42], [5.8, 6.11, 8.56]], "N": [[9.7, 6.31, 10.06], [4.55, 4.71, 8.1], [3.75, 3.08, 10.02], [5.42, 8.8, 0.73], [2.49, 0.15, 6.29], [10.92, 0.57, 6.78], [1.81, 2.12, 0.11]], "O": [[4.04, 0.83, 4.16], [2.63, 2.87, 6.09], [6.32, 6.42, 4.86], [0.56, 0.09, 4.28], [5.03, 7.15, 7.34], [4.01, 4.04, 4.08], [10.21, 2.03, 11.05], [2.73, 7.51, 2.32], [10.9, 3.37, 6.53], [8.94, 10.67, 4.77], [7.63, 4.23, 4.53], [1.84, 4.93, 5.05], [0.75, 8.34, 9.12], [3.59, 7.38, 5.29], [7.58, 8.65, 6.73], [9.5, 7.79, 1.44], [0.26, 9.31, 0.38], [9.61, 8.05, 4.22], [1.16, 6.31, 6.98], [9.56, 9.83, 7.99], [9.99, 5.65, 7.66], [5.97, 5.01, 2.52], [0.1, 3.39, 1.88], [1.78, 1.92, 8.39], [8.34, 2.21, 6.04], [9.37, 10.37, 1.75], [3.31, 0.18, 1.38], [8.79, 9.34, 10.5], [4.97, 9.98, 5.86], [4.26, 1.81, 7.65], [1.86, 6.51, 11.03], [5.17, 6.22, 10.41], [7.48, 8.84, 2.75], [5.1, 8.56, 3.5], [2.79, 6.57, 8.72], [9.04, 2.18, 3.49], [2.74, 9.69, 10.4], [5.02, 0.64, 10.7], [0.47, 10.86, 9.45], [2.81, 9.83, 4.11], [10.31, 4.87, 3.96], [3.3, 5.05, 1.35], [7.41, 6.76, 0.47], [6.7, 10.97, 8.88], [0.39, 9.24, 6.0], [5.88, 10.88, 2.32], [8.97, 3.72, 9.38], [0.41, 0.86, 1.93], [6.52, 1.93, 4.05], [9.54, 1.37, 8.62], [0.76, 5.86, 2.21], [7.43, 5.6, 8.46], [8.1, 6.32, 3.06], [1.98, 2.48, 3.58], [4.61, 2.47, 1.84], [7.75, 1.5, 10.63], [1.45, 4.35, 9.49], [6.46, 7.94, 9.43], [9.46, 5.15, 1.35], [6.17, 2.53, 9.07]], "Si": [[9.0, 6.4, 0.45], [0.37, 2.14, 0.91], [2.14, 6.27, 1.5], [7.86, 2.63, 4.56], [2.04, 2.83, 9.72], [2.6, 3.55, 4.63], [4.73, 3.09, 8.58], [8.65, 7.78, 2.97], [10.67, 4.79, 2.4], [5.97, 9.28, 2.31], [0.88, 10.77, 5.86], [6.93, 5.43, 3.74], [10.52, 0.01, 8.3], [9.05, 2.24, 9.98], [8.94, 5.32, 8.88], [6.37, 1.11, 9.83], [1.17, 9.52, 10.13], [9.78, 9.32, 0.64], [3.73, 10.71, 5.21], [6.09, 7.5, 10.96], [2.74, 1.64, 7.11]], "Zr": [[9.85, 0.45, 3.25], [7.72, 9.32, 8.75], [2.16, 0.59, 3.02], [5.72, 8.07, 5.73], [3.37, 5.28, 10.15], [3.21, 6.05, 6.8], [0.62, 6.4, 8.99], [11.02, 5.1, 5.82], [9.47, 9.22, 5.86]]}}, "density": {"method": "The volume that VASP's r²SCAN+rVV10 gave after the learned potential's quench.", "known_error": "It was 4% from the measured density (root mean square) in 45 oxide glasses and dense films.", "g_per_cm3": 3.21}, "thermal_conductivity": {"method": "Calculated by the harmonic theory of Allen and Feldman, in r²SCAN+rVV10 without spin, by our plane-wave PAW DFT code. That relaxed the cell's atoms again at its volume, to 0.003 eV/Å, and found its force constants by perturbation theory, at 500 eV and Γ. They were interpolated to 4×4×4 wavevectors, with the long-ranged forces of the Born charges. A mode's diffusivity sums its couplings to the others by the heat flux, and we gave that sum's delta function a Gaussian's standard deviation of 1.4 meV, which is four spacings of the lower half of the modes. The modes have Bose–Einstein statistics, and the structure is frozen at every temperature. Anharmonicity, the long free paths of sound waves, any electrons' heat and a film's interfaces are left out.", "known_error": "It usually reads low, and it failed its check on films. For about 55 bulk oxide glasses at room temperature, it gave a median 0.8 of the measured value, and 0.65 to 1.1 for eight in ten. About a quarter of those were measured as diffusivities, which we multiplied by our own heat capacities. For 19 oxide and nitride films the median was 0.8 too, but that range was 0.5 to 1.6, and it predicted the changes between one laboratory's films no better than assuming none. In–Zn and In–Ga–Zn oxides read 0.45 to 0.75, and no oxide of Hf or Zr could be checked. Other temperatures are nearly unchecked, and the cold values can be much lower still, as Si₃N₄'s was at 100 K.", "at_300_k_w_per_m_k": 0.868, "along_x_y_and_z_at_300_k_w_per_m_k": [0.884, 0.842, 0.877], "by_temperature_w_per_m_k": {"100 K": 0.418, "150 K": 0.59, "200 K": 0.712, "250 K": 0.801, "300 K": 0.868, "400 K": 0.957, "500 K": 1.01, "600 K": 1.05}}, "dielectric_response": {"method": "Perturbation theory in r²SCAN+rVV10 by our DFT code, on a shifted 2×2×2 mesh, with the ions' part from the harmonic modes at Γ. One soft mode can dominate that part in a cell.", "known_error": "These weren't themselves checked against measurements. In 356 oxide cells both constants were a median 2% above those of a method in VASP, whose static constant erred by about 25% against measured oxides. That one was 1.6 to 1.8 times too high for five of nine films with much La or Zr, and only 0.4 to 0.6 of the four highest measured constants, those of Nb₂O₅, SrTa₂O₆, LaLuO₃ and a bismuth borate.", "electronic_dielectric_constant": 2.97, "static_dielectric_constant": 7.51, "mean_born_charges_e": {"Al": 2.87, "N": -2.15, "O": -1.93, "Si": 3.36, "Zr": 4.44}}, "run_times": ["r²SCAN+rVV10 relaxation, perturbation theory with a field and Allen–Feldman sums in our DFT code (104 atoms): 506 s on 16 vCPUs (AMD EPYC)."]}